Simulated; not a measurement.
{"formula": "LiMnCl4", "space_group": "P-1", "property": "one free layer's structure and bands, and the energy to peel it off the crystal", "method": {"name": "r²SCAN+U+rVV10 (U = 1.7 eV on Mn), with HSE06 for the gap that is marked so", "program": "dft", "known_error": "Layers with moments or a Hubbard U are all but untested against measurement, and in our tests of r²SCAN+rVV10 on others its exfoliation energies lay within the wide scatter of measurements for three crystals and 35% under the one measurement for a fourth, the gaps of 11 monolayers were on average a fifth narrower than tunnelling spectra give on a substrate (which itself narrows them), and the ionisation energies of three dichalcogenides were within 0.15 eV of the usual values on a substrate, so that with the narrow gaps their affinities came out 0.4 to 0.6 eV too large, while wide-gap BN's ionisation energy was 1.5 eV too small. Those tests were all without HSE06."}, "notes": ["The gap is called direct or indirect in the zone of the layer's magnetic cell.", "Here k is in the reciprocal vectors of the layer's cell.", "The layer's gap and levels depend on the Hubbard U, and on the program: in our tests on three such layers, two programs' gaps differed by 0.03 to 0.5 eV.", "The layer's values leave out spin–orbit coupling.", "The free layer keeps the order of spins that it has within the crystal, and no other was tried.", "The shortest contact between the crystal's layers is Cl–Cl.", "The layer was relaxed with about 14 Å of vacuum between its images, keeping its symmetry, and wasn't tested for distortions or unstable vibrations. Its cell is converged to about 0.3% by its stress, with any steps made between relaxations in fixed cells.", "The space group and the ground state are the bulk crystal's, as are the sizes of the errors in the later notes, though their warnings about the method hold for the layer too.", "The remaining notes are on the crystal's structure and ground state.", "In our tests on five chlorides and bromides, the gap in r²SCAN with a U was up to 1.5 eV too narrow.", "r²SCAN+U+rVV10 can choose the wrong magnetic order, or give one to a crystal that really has none."], "caution": "Some of these results are doubtful; see the notes after them.", "structure": {"free_layer": {"layer_group_in_its_standard_setting": "p-1", "cell": {"a": 7.004, "b": 7.227, "gamma": 118.74}, "columns": ["element", "x", "y", "height_Å", "moment_within_its_sphere_μB"], "atoms": [["Li", 0.0, 0.0, 0.0, 0.0], ["Li", 0.5, 0.5, 0.0, 0.0], ["Mn", 0.0, 0.5, 0.0, -3.75], ["Mn", 0.5, 0.0, 0.0, 3.75], ["Cl", 0.1995, 0.8619, -1.397, -0.07], ["Cl", 0.6995, 0.3619, -1.397, 0.07], ["Cl", 0.1563, 0.3501, -1.304, 0.04], ["Cl", 0.6563, 0.8501, -1.304, -0.04], ["Cl", 0.3437, 0.1499, 1.304, -0.04], ["Cl", 0.8437, 0.6499, 1.304, 0.04], ["Cl", 0.3005, 0.6381, 1.397, 0.07], ["Cl", 0.8005, 0.1381, 1.397, -0.07]], "relaxed_in": "r²SCAN+U+rVV10 (U = 1.7 eV on Mn)"}, "bulk_crystal": {"cell": {"a": 3.629, "b": 6.115, "c": 6.017, "alpha": 100.92, "beta": 102.27, "gamma": 92.24}, "sites": [["Li", "1a", 0, 0, 0], ["Mn", "1e", 0.5, 0.5, 0], ["Cl", "2i", 0.1462, 0.3829, 0.24], ["Cl", "2i", 0.408, 0.1495, 0.7713]], "relaxed_in": "r²SCAN+U+rVV10 (U = 1.7 eV on Mn)", "starting_structure": "a calculated one from the Alexandria database"}}, "values": {"exfoliation_energy_meV_per_Å2": 12.1, "exfoliation_energy_meV_per_atom": 45, "layer_band_gap_eV": 1.45, "layer_gap_is_direct": null, "layer_least_direct_gap_eV": 1.52, "layer_least_direct_gap_at": "a point near k = (0.44, −0.28)", "layer_band_gap_hse06_eV": 2.55, "layer_ionisation_energy_eV": 8.07, "layer_electron_affinity_eV": 6.62, "layer_magnetic_order": "antiferromagnetic", "layer_thickness_between_outermost_nuclei_Å": 2.79, "layer_strain_when_freed_percent": {"least": -0.2, "greatest": 0.2}, "layer_spacing_in_the_crystal_Å": 5.76, "shortest_contact_between_layers_Å": 3.58}, "ground_state": {"method": "r²SCAN+U+rVV10", "program": "dft", "energy_above_hull_meV_per_atom": 0, "magnetic_order": "antiferromagnetic"}, "notes_on_the_results": {"notes": ["The layer's gap comes out indirect, with its valence top at Γ and its conduction bottom at k = (0.5, −0.5), but by under 0.1 eV, too little for the method to settle.", "In HSE06, by the DFT code, at the same positions and without spin–orbit coupling, the layer's gap is 2.55 eV. The crystal's gap in HSE06 is 2.39 eV.", "The cell given is the layer's magnetic one, with 2 times the area of its chemical cell.", "Its electrons with a Hubbard U keep the orbitals that they fill in the crystal."]}, "run_times": {"this_property": ["r²SCAN+U+rVV10 single point, 9 runs (12 atoms, spin-polarised): from 5 s to 36 s (both of those: 80 k-points) on 16 vCPUs, summing to 2.3 min.", "r²SCAN+U+rVV10 relaxation in a fixed cell, 5 runs (12 atoms, 16 k-points, spin-polarised, cell with vacuum): from 10 s to 52 s (both of those: 4 steps) on 16 vCPUs, summing to 2.0 min.", "r²SCAN+U+rVV10 single point with band energies, 2 runs (12 atoms, 16 k-points, spin-polarised, cell with vacuum): 22 s (bands at 54 k-points) and 56 s (bands at 33 k-points) on 16 vCPUs.", "HSE06 single point with band energies (12 atoms, 12 k-points, bands at 2 k-points, spin-polarised, cell with vacuum): 28 s on 32 vCPUs (Intel Xeon).", "HSE06 single point with band energies (12 atoms, 36 k-points, bands at 5 k-points, spin-polarised): 12 s on 16 vCPUs (AMD EPYC).", "Together these used 1.8 vCPU-hours."]}}